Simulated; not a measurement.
{"formula": "DyRh4B4", "space_group": "P4_2/nmc", "property": "optical response and colour of a metal", "method": {"name": "r²SCAN", "program": "our DFT code", "known_error": "In our tests on 21 metals, its reflectance near 633 nm missed the measured one by 4 percentage points in the median, but by 19 to 28 in copper, TiN and AuAl₂, and in an earlier test by 38 in VN."}, "notes": ["The spectrum is that of independent particles, without local fields or spin–orbit coupling. The free electrons' damping isn't calculated, but taken as 0.1 eV. The transitions between bands are smeared by 0.1 eV, and their lifetimes, which would smooth peaks and dips, are left out.", "A reflectance is a flat surface's at normal incidence, and the colour is that of its mirror reflection in daylight. They and ε are means over polarisations. The film is free-standing and has that mean ε, and the sunlight is AM1.5G. The sphere is far smaller than the wavelength, and a value for a range is a mean over photon energy. The dip is the lowest clear local minimum from 390 to 750 nm, and its place is only rough.", "The lowest plasmon is taken as the first energy at which ε₁ rises through zero with an ε₂ under 2, or under 5 if that zero is sharp. The strongest peak of energy loss can lie far higher. Over 8 eV ε₁ often grazes zero, so the plasmon can be many eV wide, and another zero could have counted. Its energy hasn't been tested against measurement."], "structure": {"origin_choice": 2, "cell": {"a": 5.304, "c": 7.41}, "sites": [["Dy", "2a", 0.75, 0.25, 0.75], ["Rh", "8g", 0.25, 0.5016, 0.6045], ["B", "8g", 0.25, 0.0801, 0.8999]], "relaxed_in": "r²SCAN", "starting_structure": "a calculated one from the Materials Project"}, "values": {"unscreened_plasma_energy_of_free_electrons_eV": 3.72, "least_unscreened_plasma_energy_over_polarisations_eV": 3.13, "polarisation_of_plasmon_and_onset": "across c", "lowest_plasmon_eV": 17.83, "interband_onset_eV": null, "reflectance_percent": {"450 nm": 53, "550 nm": 51, "633 nm": 53, "650 nm": 55}, "permittivity_at_633_nm": {"ε1": -0.27, "ε2": 20}, "dip_in_reflectance": {"wavelength_nm": 500, "reflectance_percent": 49}, "interband_ε2": {"0.5 eV": 50, "0.75 eV": 40, "1 eV": 25, "1.25 eV": 27, "1.5 eV": 27, "2 eV": 19, "3 eV": 16, "5 eV": 8.8}, "plasmonic_quality_−ε1/ε2_at_633_nm": 0.01, "colour_CIELAB": {"L*": 77, "a*": 3, "b*": -2, "C*": 3}, "sunlight_absorbed_by_an_opaque_piece_percent": 43, "daylight_through_a_10_nm_film_percent": 24, "width_of_hyperbolic_range_eV": 0.0, "absorption_of_a_small_sphere_in_water_um2_per_um3": {"400 to 700 nm": 14, "700 to 1350 nm": 5.1}, "mean_interband_ε2_from_800_to_2500_nm": 32}, "ground_state": {"method": "r²SCAN", "program": "our DFT code", "energy_above_hull_meV_per_atom": 16, "magnetic_order_without_4f_moments": "none"}, "notes_on_the_results": {"notes": ["Our DFT code found the electrons' ground state again for the spectrum, with its own PAW datasets, at the structure that an earlier build had relaxed. The spectrum's ε₁ includes, at each photon energy, the part from the empty bands above those that are summed, and from the atoms' cores where their datasets allow that.", "The free electrons' plasma energy is 3.72 eV (4.0 across c and 3.1 along c). The plasmon is given for light polarised across c, where the crystal conducts best. That polarisation's ε₁ first rises through zero at 1.20 eV, but with an ε₂ of 23 that is too damped to count as a plasmon. The lowest zero that is sharp, or has little loss, is the plasmon at 17.83 eV.", "For light polarised across c, the ε₂ of the transitions between bands is already over 1 at 0.3 eV, the lowest energy that is looked at, so no onset is given. A clear window, in which it stays under 1 just above the plasmon, is looked for only where the plasmon lies under 5 eV.", "At 633 nm, by axis, ε is 0.64 + 18i across c and −2.1 + 24i along c. Depending on the polarisation, it reflects 51% across c and 58% along c, a contrast of 7 points.", "The absorption of a small sphere of it in water has no strong, clear peak between 0.5 and 5 eV, but rises to 41 μm² per μm³ by 5 eV. The sphere's plasmon needs ε₁ near −3.5 and a small ε₂.", "From 0.86 eV to 1.19 eV, ε₁ is negative for one polarisation and positive for another, and that is the widest of several such stretches. But to count as hyperbolic it has to be larger in size than ε₂ in both, and no such range is 0.05 eV wide. Within that stretch it comes nearest at 0.99 eV, where ε is −8.8 + 26i across c and 9.9 + 28i along c.", "The 4f electrons of Dy are held in the core, so their absorption is missing.", "ε₁ only grazes zero at the plasmon of 17.83 eV, so a small change in ε₁ would remove that crossing. At energies just above the plasmon it stays under 0.04, and it turns negative again at 18.03 eV. Its widest positive stretch after that is from 21.85 eV to the spectrum's end, at 24.00 eV.", "The remaining notes are on the crystal's structure and ground state.", "Dy is calculated as trivalent, with its 4f electrons held in the core, so their moment and levels are left out. For the structure and ground state, its PAW file is pslibrary's, regenerated with an added f projector that was set by agreement with VASP."]}, "run_times": {"this_property": ["Our DFT code, r²SCAN single point with independent-particle optics (18 atoms, 256 k-points, 120 empty bands, k·p interpolation between the k-points): 34 s on 16 vCPUs (Intel Xeon)."]}}